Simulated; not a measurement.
{"formula": "La6PdSn2", "space_group": "P-62m", "property": "electric field gradients and quadrupole couplings", "method": {"name": "r²SCAN", "program": "our DFT code", "known_error": "In our tests on 74 crystals, none a known magnet or with a U, 83 quadrupole couplings lay typically 10% from the measured ones, but small ones can be far off, and in four salts with nearly degenerate d orbitals Fe's Mössbauer splittings were mostly 1.6 to 3 times too large."}, "notes": ["The gradients are for atoms at rest. Vzz is the tensor's principal value of largest size. A coupling is the size of eQVzz/h, for the isotope's tabulated quadrupole moment Q (Stone, IAEA, INDC(NDS)-0833, 2021). A site's number counts its element's sites in the structure's order.", "Spin–orbit coupling is left out, which can move the gradients at and beside Sn. In our tests it moved some heavy elements' by next to nothing, and Bi's in Bi₂Se₃ by over half.", "The gradient at Pd is what is left of large parts that cancel. In our repeats of gradients over 0.3 × 10²¹ V/m² that passed our other checks, our DFT code's and VASP's sizes differed by over a quarter at 3 of 36 sites of Pd and 12 of 55 of Pt.", "The remaining notes are on the crystal's structure and ground state.", "r²SCAN can give a metal moments that are too large, or that the real one lacks, and can choose the wrong order."], "caution": "Some of these results are doubtful; see the notes after them.", "values": {"sites": {"La1": {"Vzz_1e21_V_per_m2": 14.9, "asymmetry": 0.02, "Vzz_axis": "at right angles to c (towards a neighbouring Pd)", "isotope": "139La", "quadrupole_coupling_size_MHz": 74.0, "highest_NQR_line_MHz": 15.9}, "La2": {"Vzz_1e21_V_per_m2": -2.16, "asymmetry": 0.21, "Vzz_axis": "at right angles to c", "isotope": "139La", "quadrupole_coupling_size_MHz": 10.8, "highest_NQR_line_MHz": 2.3}, "Pd": {"Vzz_1e21_V_per_m2": 10.0, "asymmetry": 0.27, "isotope": "105Pd", "quadrupole_coupling_size_MHz": 160, "highest_NQR_line_MHz": 47.3}, "Sn": {"Vzz_1e21_V_per_m2": 3.15, "asymmetry": 0.32}}}, "structure": {"cell": {"a": 8.737, "c": 4.413}, "sites": [["La", "3f", 0.4136, 0, 0], ["La", "3g", 0.7565, 0, 0.5], ["Pd", "1a", 0, 0, 0], ["Sn", "2d", "1/3", "2/3", 0.5]], "relaxed_in": "r²SCAN", "starting_structure": "a calculated one from the Alexandria database"}, "ground_state": {"method": "r²SCAN", "program": "our DFT code", "energy_above_hull_meV_per_atom": 22, "magnetic_order": "antiferromagnetic", "kind_of_order_is_decided_in_this_method": false}, "notes_on_the_results": {"notes": ["At Pd and Sn, a coarser mesh of k-points may change the gradient by up to a quarter, or by 0.04 × 10²¹ V/m² where it is small.", "The gradients are those of the magnetic state, whose order, uneven filling of the orbitals or slight distortion can give a site a gradient or an asymmetry that the structure's symmetry forbids. Where it makes a site's atoms differ, the largest is given. Vzz runs from +13.1 to +14.9 at La1, from −2.16 to −1.23 at La2 and from +2.81 to +3.15 at Sn. An NQR line leaves out the hyperfine field of that order, which would split it.", "The remaining notes are on the crystal's structure and ground state.", "The magnetic order is undecided, since the lowest states are too close to rank with confidence.", "In its magnetic order, a distortion strains the crystal by up to 0.2% and shifts atoms by up to 0.02 Å, which is averaged out in the structure that is given."]}, "run_times": {"this_property": ["Our DFT code, r²SCAN single point with electric field gradients, 2 runs (18 atoms, spin-polarised): 4.0 min (180 k-points) and 6.0 min (300 k-points) on 16 vCPUs (AMD EPYC)."]}}